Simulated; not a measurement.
{"material": "amorphous SiO₂/largely crystalline HfO₂ with an oxide layer of 75% Ba and 25% Lu", "family": "dipole layers between amorphous silica and largely crystalline hafnia", "design": {"dopant": "Ba", "codopant": "Lu", "share": 25}, "added_cations_1e14_per_cm2": {"Ba": 5.44, "Lu": 1.81}, "method": "Learned potentials made this structure. NEP89 quenched the two films, and PET-MAD relaxed them, and then, with every mass set to 25 u, melted the middle of the stack at 5000 K, held it at 3200 K for 4.5 ps, cooled it to 1400 K in 9 ps and then to 100 K, and relaxed it. r²SCAN at 500 eV (PAW, Γ point, dipole correction) then relaxed it for up to 12 steps, towards 0.12 eV/Å. Atoms tagged 0 stayed where the potentials put them, and those tagged 2 moved as one body. The undoped stacks' and crystalline oxides' values were calculated beforehand in the DFT code, with the same PAW files. A threshold shift is the vacuum step of a blank, which is the same stack with a layer of HfO₂, less this stack's.", "check_against_measurements": "This method missed its check: for six elements, differences between mean shifts were 0.32 V off, where 0.25 was allowed and predicting no change gives 0.44. That supports a large change's direction, and not its size. The other quantities are unchecked. No measured shift was compared for Ba. No measured shift was compared for Lu.", "limits": "There is no silicon channel, gate metal or fixed charge, and the layer was put at the interface by hand. The potentials have no explicit long-range electrostatics. PET-MAD's energies favour large dipoles more than r²SCAN's do, so it probably exaggerates differences between layers. The slab's free faces can set its gap. The melt's height is fixed by an assumed volume for each oxide, which the added thickness mostly repeats.", "note": "This is one small glass. Its step scatters from glass to glass by 0.6 to 1.2 V, depending on the layer, so only the mean of many is a prediction. A state's shares are as the DFT code divides it among the atoms, and another division would give other shares.", "zero_of_the_shifts": "The blank only adds HfO₂ to HfO₂, which should shift nothing, yet its vacuum step lies 0.26 ± 0.05 V from that of the stack with no layer, for an unknown cause. So the zero of these shifts is unsure by about that much, and those from the blank were mostly more negative than the measured ones.", "threshold_shift_of_all_cells_V": {"mean": -1.091, "standard_error": 0.083, "cells": 128, "mean_from_the_stack_with_no_layer": -0.827}, "r2SCAN": {"vacuum_step_hafnia_less_silica_eV": -0.438, "slab_gap_eV": 4.296, "highest_filled_state_shares": {"Si": 0.02, "O": 0.95, "Hf": 0.01, "Ba": 0.01, "Lu": 0.01}, "lowest_empty_state_shares": {"Si": 0.2, "O": 0.65, "Hf": 0.04, "Ba": 0.07, "Lu": 0.03}, "threshold_shift_V": -1.357, "largest_force_left_eV_per_angstrom": 0.094, "dopants": {"Ba": {"effective_coordination_number": 5.95, "oxygen_bond_angstrom": 2.748, "share_of_its_oxygens_on_Si": 0.57, "share_of_its_oxygens_on_Hf": 0.51}, "Lu": {"effective_coordination_number": 4.89, "oxygen_bond_angstrom": 2.171, "share_of_its_oxygens_on_Si": 0.4, "share_of_its_oxygens_on_Hf": 0.6}}, "Si_O_Si_bridges": 42, "oxygens_on_one_Si": 12, "O_O_bonds": 0}, "structure_from_the_learned_potentials": {"cell_angstrom": [10.5, 10.5, 29.0], "elements": "Si O O Si O O Si O O O O O O O O O O O Si Si O Si O O O O Si Si O O Si O O Si Si O Si O Si Si O O O O Si Si O O O O O O O Si Si O O O Si Si Si O O Si O O O Si O O O Si O O O O Hf O O O O Hf O O O O Hf O O O O O O Hf O Hf O O Hf O O O O Hf Hf Hf Hf Hf O Hf Hf Hf Hf O Hf Hf Hf O Hf O O O O Hf O Hf O O O O O O O O O O Hf O O Hf O Hf O O O Ba O Ba Ba O Ba Lu O O O Ba Ba O O O Lu", "tags": "00100110100011011001000010011011101100100111100001101101110010010111010111121121111211222212122221221222112121112122112211122111221212221122211211111111111111111", "positions_angstrom": [[9.808, 4.388, 5.864], [6.827, 3.411, 7.658], [8.367, 9.615, 11.619], [0.954, 9.727, 6.312], [6.502, 7.398, 5.316], [5.026, 6.536, 9.646], [3.005, 4.544, 9.115], [2.878, 5.903, 8.22], [8.344, 7.83, 9.612], [0.759, 0.532, 5.326], [5.803, 4.938, 5.868], [9.678, 7.114, 7.32], [0.217, 4.777, 12.558], [6.164, 2.035, 12.435], [9.866, 4.404, 7.479], [3.555, 8.541, 9.021], [0.615, 0.941, 10.82], [4.779, 7.23, 7.153], [6.358, 0.833, 6.3], [9.649, 1.536, 10.395], [8.28, 4.0, 5.47], [10.03, 7.358, 5.756], [0.396, 3.266, 5.372], [7.738, 0.859, 7.198], [6.525, 3.892, 10.28], [0.888, 8.255, 5.63], [6.811, 3.658, 6.062], [8.431, 8.086, 11.234], [2.69, 9.97, 11.394], [4.859, 0.7, 7.016], [10.462, 4.199, 8.973], [5.184, 9.636, 12.304], [7.154, 6.101, 14.097], [3.263, 0.778, 7.45], [5.827, 3.237, 8.931], [3.286, 4.991, 10.69], [3.914, 7.117, 8.496], [10.159, 9.804, 7.334], [6.815, 2.44, 11.056], [6.037, 6.415, 6.511], [4.265, 3.652, 8.477], [10.067, 5.415, 9.975], [6.083, 1.722, 9.657], [1.56, 3.851, 8.979], [4.396, 6.148, 11.093], [0.844, 1.93, 6.177], [7.196, 6.24, 7.67], [6.655, 10.052, 5.319], [10.175, 5.834, 5.19], [2.842, 2.152, 11.541], [9.696, 7.221, 11.795], [2.39, 1.992, 6.74], [3.692, 7.447, 11.767], [2.366, 0.948, 10.666], [7.415, 8.677, 5.713], [8.989, 0.429, 9.404], [8.187, 5.078, 11.96], [3.016, 0.896, 9.101], [9.21, 0.554, 7.846], [8.287, 7.394, 8.088], [0.595, 5.579, 16.441], [6.299, 2.237, 5.455], [8.869, 8.301, 5.069], [3.702, 9.008, 12.284], [10.222, 1.77, 7.376], [7.039, 7.43, 11.776], [8.382, 1.868, 11.398], [6.94, 5.986, 12.523], [7.6, 8.695, 7.355], [9.76, 2.932, 9.649], [2.43, 9.941, 6.98], [9.748, 5.552, 11.599], [7.714, 2.988, 19.123], [2.161, 8.96, 16.565], [2.904, 7.804, 19.46], [6.176, 9.035, 23.92], [3.08, 7.604, 15.35], [4.746, 8.361, 16.406], [2.678, 9.038, 23.922], [4.105, 10.397, 18.192], [7.32, 8.567, 16.647], [0.722, 2.121, 16.527], [2.698, 5.314, 20.286], [4.423, 6.633, 21.918], [6.109, 5.306, 20.225], [3.032, 8.922, 13.78], [4.421, 2.635, 23.494], [9.674, 6.596, 23.879], [0.925, 9.357, 22.109], [2.675, 3.783, 23.931], [1.042, 0.582, 18.006], [6.172, 1.342, 23.865], [6.412, 0.588, 15.157], [2.675, 10.472, 22.388], [0.917, 1.387, 21.909], [6.177, 10.473, 22.392], [4.421, 1.382, 21.908], [5.834, 7.881, 19.191], [9.676, 10.477, 22.395], [9.676, 9.04, 23.926], [0.719, 3.088, 18.53], [4.426, 9.355, 22.103], [7.925, 1.386, 21.912], [4.426, 7.889, 23.498], [0.946, 1.583, 19.778], [7.85, 1.182, 19.728], [0.922, 2.635, 23.499], [4.236, 1.188, 19.767], [6.17, 3.784, 23.922], [1.043, 6.456, 19.766], [5.793, 9.28, 17.878], [6.19, 4.163, 18.599], [7.928, 7.889, 23.499], [1.388, 1.334, 14.84], [6.173, 5.223, 22.398], [2.674, 5.224, 22.404], [4.418, 6.562, 19.803], [9.681, 0.538, 20.197], [0.926, 7.891, 23.504], [9.673, 1.344, 23.869], [4.345, 5.277, 18.239], [2.476, 0.082, 20.219], [0.503, 4.043, 15.801], [9.675, 5.226, 22.405], [7.928, 6.635, 21.917], [1.946, 9.289, 18.454], [9.247, 1.63, 16.293], [4.868, 2.672, 18.576], [7.926, 4.109, 22.112], [7.929, 9.358, 22.106], [0.353, 8.161, 18.973], [2.675, 6.596, 23.875], [8.69, 10.008, 14.273], [2.671, 1.342, 23.86], [0.924, 4.11, 22.117], [6.178, 6.593, 23.869], [2.774, 3.89, 18.397], [9.909, 5.522, 20.244], [4.42, 4.106, 22.106], [7.923, 2.637, 23.499], [9.672, 3.786, 23.931], [8.047, 0.013, 16.038], [7.346, 0.18, 18.061], [0.921, 6.638, 21.921], [6.872, 5.143, 17.04], [5.738, 9.554, 9.577], [6.066, 0.33, 20.276], [2.346, 3.893, 13.404], [8.377, 7.002, 18.843], [4.331, 6.167, 14.962], [8.523, 4.097, 15.127], [6.967, 0.113, 13.069], [1.479, 6.418, 15.354], [2.751, 2.592, 19.973], [2.752, 2.796, 16.782], [3.785, 0.679, 15.592], [0.453, 9.953, 13.3], [1.493, 5.558, 17.864], [9.599, 6.053, 16.673], [5.431, 5.486, 12.148], [6.154, 6.738, 15.821]]}, "structure_after_r2SCAN": {"cell_angstrom": [10.5, 10.5, 29.0], "elements": "Si O O Si O O Si O O O O O O O O O O O Si Si O Si O O O O Si Si O O Si O O Si Si O Si O Si Si O O O O Si Si O O O O O O O Si Si O O O Si Si Si O O Si O O O Si O O O Si O O O O Hf O O O O Hf O O O O Hf O O O O O O Hf O Hf O O Hf O O O O Hf Hf Hf Hf Hf O Hf Hf Hf Hf O Hf Hf Hf O Hf O O O O Hf O Hf O O O O O O O O O O Hf O O Hf O Hf O O O Ba O Ba Ba O Ba Lu O O O Ba Ba O O O Lu", "tags": "00100110100011011001000010011011101100100111100001101101110010010111010111121121111211222212122221221222112121112122112211122111221212221122211211111111111111111", "positions_angstrom": [[9.808, 4.388, 5.864], [6.827, 3.411, 7.658], [8.246, 9.656, 11.527], [0.954, 9.727, 6.312], [6.502, 7.398, 5.316], [5.009, 6.528, 9.64], [2.994, 4.533, 9.098], [2.878, 5.903, 8.22], [8.288, 7.813, 9.61], [0.759, 0.532, 5.326], [5.803, 4.938, 5.868], [9.678, 7.114, 7.32], [0.278, 4.853, 12.442], [6.138, 1.973, 12.398], [9.866, 4.404, 7.479], [3.551, 8.548, 9.0], [0.596, 0.997, 10.799], [4.779, 7.23, 7.153], [6.358, 0.833, 6.3], [9.64, 1.594, 10.382], [8.28, 4.0, 5.47], [10.03, 7.358, 5.756], [0.396, 3.266, 5.372], [7.738, 0.859, 7.198], [6.511, 3.875, 10.282], [0.888, 8.255, 5.63], [6.811, 3.658, 6.062], [8.374, 8.113, 11.219], [2.553, 9.912, 11.325], [4.859, 0.7, 7.016], [10.46, 4.241, 8.971], [5.024, 9.573, 12.245], [7.048, 6.006, 14.076], [3.263, 0.778, 7.45], [5.822, 3.232, 8.928], [3.281, 4.936, 10.668], [3.914, 7.117, 8.496], [10.159, 9.804, 7.334], [6.81, 2.415, 11.038], [6.037, 6.415, 6.511], [4.265, 3.652, 8.477], [10.067, 5.498, 9.918], [6.088, 1.708, 9.628], [1.546, 3.852, 8.951], [4.359, 6.107, 11.072], [0.844, 1.93, 6.177], [7.196, 6.24, 7.67], [6.655, 10.052, 5.319], [10.175, 5.834, 5.19], [2.872, 2.088, 11.565], [9.673, 7.296, 11.771], [2.39, 1.992, 6.74], [3.58, 7.377, 11.704], [2.333, 0.935, 10.662], [7.415, 8.677, 5.713], [8.993, 0.47, 9.401], [8.198, 5.144, 11.903], [3.012, 0.898, 9.095], [9.21, 0.554, 7.846], [8.287, 7.394, 8.088], [0.357, 5.431, 16.305], [6.299, 2.237, 5.455], [8.869, 8.301, 5.069], [3.548, 8.937, 12.205], [10.222, 1.77, 7.376], [7.006, 7.466, 11.822], [8.382, 1.919, 11.387], [6.921, 5.983, 12.493], [7.6, 8.695, 7.355], [9.732, 2.994, 9.646], [2.43, 9.941, 6.98], [9.758, 5.624, 11.55], [7.456, 2.834, 18.971], [1.878, 8.818, 16.403], [2.667, 7.656, 19.279], [5.925, 8.895, 23.768], [2.846, 7.468, 15.225], [4.481, 8.209, 16.283], [2.427, 8.898, 23.77], [3.868, 10.256, 18.032], [7.062, 8.395, 16.517], [0.501, 1.979, 16.396], [2.455, 5.169, 20.13], [4.172, 6.492, 21.766], [5.856, 5.147, 20.078], [2.848, 8.823, 13.682], [4.17, 2.495, 23.342], [9.423, 6.456, 23.727], [0.674, 9.217, 21.957], [2.424, 3.643, 23.779], [0.84, 0.457, 17.854], [5.921, 1.202, 23.713], [6.244, 0.465, 15.095], [2.424, 10.332, 22.236], [0.666, 1.247, 21.757], [5.926, 10.333, 22.24], [4.17, 1.242, 21.756], [5.587, 7.73, 19.048], [9.425, 10.336, 22.243], [9.425, 8.9, 23.774], [0.486, 2.951, 18.378], [4.175, 9.215, 21.951], [7.674, 1.246, 21.76], [4.175, 7.749, 23.346], [0.704, 1.446, 19.635], [7.602, 1.039, 19.599], [0.671, 2.494, 23.347], [3.983, 1.036, 19.62], [5.918, 3.643, 23.769], [0.799, 6.319, 19.615], [5.552, 9.136, 17.753], [5.927, 4.004, 18.464], [7.676, 7.749, 23.347], [1.187, 1.196, 14.718], [5.922, 5.083, 22.246], [2.422, 5.084, 22.252], [4.169, 6.414, 19.657], [9.438, 0.403, 20.038], [0.674, 7.751, 23.352], [9.422, 1.204, 23.717], [4.108, 5.148, 18.08], [2.227, -0.071, 20.063], [0.265, 3.9, 15.661], [9.424, 5.086, 22.253], [7.677, 6.495, 21.764], [1.693, 9.135, 18.303], [9.037, 1.469, 16.18], [4.604, 2.526, 18.433], [7.674, 3.969, 21.96], [7.678, 9.218, 21.954], [0.102, 8.028, 18.824], [2.424, 6.456, 23.723], [8.502, 9.813, 14.201], [2.42, 1.201, 23.708], [0.673, 3.97, 21.965], [5.927, 6.453, 23.717], [2.542, 3.748, 18.264], [9.673, 5.38, 20.087], [4.169, 3.966, 21.954], [7.672, 2.497, 23.346], [9.421, 3.646, 23.779], [7.86, -0.171, 15.961], [7.146, -0.015, 17.954], [0.67, 6.497, 21.769], [6.626, 4.967, 16.908], [5.73, 9.56, 9.57], [5.812, 0.183, 20.12], [2.264, 3.874, 13.504], [8.125, 6.835, 18.718], [4.081, 6.008, 14.8], [8.249, 3.903, 15.119], [6.802, 0.004, 13.031], [1.255, 6.265, 15.226], [2.504, 2.441, 19.829], [2.535, 2.7, 16.612], [3.566, 0.55, 15.476], [0.286, 9.833, 13.232], [1.258, 5.408, 17.72], [9.363, 5.894, 16.558], [5.427, 5.474, 12.093], [5.894, 6.58, 15.726]]}, "run_times": ["melt and quench of 2 cells with the learned potential PET-MAD, 64 runs (161 atoms): 1,954 to 5,116 s each on 4 vCPUs (AMD EPYC, Intel Xeon).", "r²SCAN relaxation, 128 runs (161 atoms): 110 to 1,022 s each on 16 vCPUs (AMD EPYC, Intel Xeon).", "HSE06 single point, 4 runs (161 atoms): 421 to 685 s each on 16 vCPUs (AMD EPYC, Intel Xeon)."]}